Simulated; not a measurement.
{"subject": "A step of wet etching: the Si–Si bond of SiF₃–SiH₂F, attacked in water by F⁻, with 3 further water molecules", "context": "The cluster is a free molecule that stands for one site of silicon, with no lattice to hold it. The etchant is met in ammonium fluoride and buffered HF. Clusters and etchants are crossed systematically, so this needn't be a workable etch, and one step's rate isn't a film's etch rate.", "cluster_smiles": "F[Si:1](F)(F)[SiH2:2]F", "etchant_smiles": "[F-:3]", "numbered_atoms": "1 is the centre, 2 leaves it, and 3 or an atom like it attacks. Protons on N, O, S and halogens are free to move, so the names are of the starting forms.", "total_charge": -1, "method": {"search": "A learned potential (OrbMol-v2), with a correction for the solvent that we fitted to DFT, searched at random for the complexes, intermediates and saddles, with protons passing directly or by way of the other molecules. It kept only paths on which the named etchant breaks the named bond, though a water may bind the centre too, and which leave the cluster's other bonds whole. So an attack by another of the molecules, on another bond or on a capping group may be faster. Most of that search ran on a quicker network that we taught to copy the potential, which then refined the lowest. All structures are closed shells, so no path by way of radicals, or of the solid's own electrons and holes, was searched.", "structures_and_vibrations": "B3LYP-D4 in PySCF, in a C-PCM continuum of water with SMD's radii (but at least 2 Å for metals), then converged the lowest candidates, followed each saddle downhill to both its ends by relaxations in short steps, and gave the vibrations, by differences of its forces. Its basis is def2-SVP on H to F, and def2-TZVP on heavier atoms without the main groups' f functions, with diffuse functions on N, chalcogens and halogens. Every structure, vibration and energy here is from DFT or beyond. ", "energies": "Final energies are single points by PySCF, in the def2-TZVPD basis with density fitting, in SMD's continuum of water at 25 °C, with SMD18's radii for Br and I and at least 2 Å for each metal. Elements past Kr have def2's scalar-relativistic core potentials, and there is no other relativity, no spin–orbit coupling and no counterpoise correction. The second continuum is C-PCM, with 1.2 times the van der Waals radii (1.32 Å for H, and at least 2.4 Å for metals) and no surface tensions. The values in a vacuum are on the same structures. There most ions with two or more negative charges don't bind their last electrons, which only the basis holds in. CCSD(T) is a composite estimate of its basis limit in a vacuum, with ωB97M-V's solvation energy added: Hartree–Fock in quadruple zeta, MP2's correlation extrapolated from triple and quadruple zeta (both by PySCF), and Psi4's DLPNO-CCSD(T) less its local MP2 in triple zeta, with its normal cut-offs, but for a tight one on pairs and looser ones on triples. The bases are jun-cc-pV(n+d)Z for H, B to F and Al to Cl, cc-pwCVnZ for the d block, and aug-cc-pwCVnZ less its highest diffuse shell for the heavier p block, with core potentials from Cu on. The d block's outer cores and the heavier p block's d shells are correlated, and other cores are frozen. On 14 small reactions of ours, the local approximation was 0.014 eV (0.6% of their mean size) from canonical CCSD(T) on average, and at most 0.04 eV (3%), and bound every complex a little too weakly.", "charges_and_bond_orders": "Charges, Wiberg's bond orders (both in intrinsic atomic orbitals) and frontier levels are ωB97M-V's in SMD. Atoms are numbered by their lines in that point's own structure, and angles are in degrees.", "free_energies": "A free energy adds to each method's energy the zero-point and thermal terms of a rigid rotor and harmonic oscillator, with Grimme's free-rotor entropy for soft modes, at 1 mol/L. Each state is the lowest arrangement that was found for it, with no symmetry number or entropy of conformers, so values are for one bond. Changes of conformer and of hydrogen bonds, the moves of protons away from an intermediate's centre or within the reactants' and products' complexes, and a metal's uptake of water are all taken to be fast.", "barriers_and_rates": "The barrier is the largest rise in free energy along the path, from the separate reactants, their complex, or any intermediate that is reached before that rise's top. B3LYP-D4, with estimated thermal terms, judges which minima off the path are so reached. But where such a minimum seemed deep enough to raise the barrier, and its way in lay within about 30 kJ/mol of that top, ωB97M-V at 25 °C settles it for all methods. Every method's barrier is along the path that is lowest by ωB97M-V, which needn't be its own lowest. Rates are Eyring's, with no tunnelling or recrossing. The continuum is that of pure water at 25 °C at every temperature, which is a rough stand-in for a hot or concentrated bath, and its own entropy is counted in the energy. Bringing molecules together costs a gas's entropy here, so a barrier from the separate reactants probably grows too fast with temperature, by roughly 15 kJ/mol in 100 K, and these rates give no reliable activation energy."}, "known_errors": "These calculations missed their check against measurements, in every method. On 31 measured rates of molecules in water, ωB97M-V's barriers are 13 kJ/mol (17%) off on average, which is over a hundredfold in rate. It orders 49 of 53 clearly different pairs of molecules' rates rightly, but its differences are about as far off as the measured ones are large. Against 19 etch rates of Si, Ge and their compounds, each taken as one site's barrier, it's 27 kJ/mol (30%) off, and orders only 16 of 21 clear pairs rightly, so it doesn't predict selectivities. Its 22 activation energies are 30 kJ/mol (51%) too low on average. No molecule tested an oxidation, fluoride's attack on Si, or any bond of Si or Ge but Si–O, and nothing tested HfO₂, ZrO₂, a low-k film or any III–V compound but AlN. For Si–Si and Si–H bonds, ωB97M-V's barriers are 4 kJ/mol (5%) off on average against five etch rates of silicon, in baths with no oxidant. In our own tests, three new searches in place of the one, with an earlier and less thorough way of following them up, moved 102 barriers by 4 kJ/mol (6%) on average, 13 of them by over 10, and by at most 26. Converging and vibrating the structures again in a triple-zeta basis on every atom moved 21 smaller cases' barriers by 1.2 kJ/mol (1.4%) on average, and by at most 4. The forces leave out the grid's response. Adding it, on a finer grid, moved 34 structures' free energies by 0.3 kJ/mol on average (0.4% of a typical barrier), and by at most 3.", "separate_reactants": {"about": "The zero of every level is the cluster alone at 1 mol/L, and the etchant together with its waters at 1 mol/L, each in the continuum.", "cluster": {"centre": "Si3", "centre's_charge": 1.68, "centre's_neighbours": [{"atoms": "Si3–Si2", "group": "SiH₂(F), which leaves", "length_ang": 2.347, "bond_order": 0.89, "charge": 0.9}, {"atoms": "Si3–F4", "group": "F", "length_ang": 1.599, "bond_order": 0.65, "charge": -0.57, "hydrogen_bonds_accepted": 0, "angle_from_the_leaving_atom": 113}, {"atoms": "Si3–F5", "group": "F", "length_ang": 1.599, "bond_order": 0.65, "charge": -0.57, "hydrogen_bonds_accepted": 0, "angle_from_the_leaving_atom": 112}, {"atoms": "Si3–F6", "group": "F", "length_ang": 1.599, "bond_order": 0.65, "charge": -0.57, "hydrogen_bonds_accepted": 0, "angle_from_the_leaving_atom": 113}], "highest_filled_eV": -11.337, "lowest_empty_eV": 0.451}, "etchant_with_its_waters": {"molecules": "F⁻ + 3 H₂O", "highest_filled_eV": -11.043, "imaginary_modes_counted_as_real_per_cm": ["44i"]}}, "mechanism": "associative: the centre takes a new group, and the bond breaks afterwards", "lowest_path_found": [{"point": "held point 1", "what": "No lower saddle was found for this part, in which Si2–F7 forms. In its place this is the structure relaxed with Si2–F7 held apart, from which DFT falls to the bonded side when it's let go.", "force_left_on_that_bond_eV_per_ang": 0.12, "free_energy_at_25_C_kJ_per_mol": {"ωB97M-V": 28.5, "PBE0-D3(BJ)": 36.8, "r²SCAN-D4": 26.7, "LC-ωPBE-D3(BJ)": 35.9, "CCSD(T)": 38.8, "ωB97M-V in C-PCM": 25.6}, "energy_without_thermal_terms_by_ωB97M-V_kJ_per_mol": -41.0, "centre": "Si2", "centre's_charge": 1.63, "centre's_neighbours": [{"atoms": "Si2–Si5", "group": "SiH₂(F), which leaves", "length_ang": 2.319, "bond_order": 0.9, "charge": 0.88}, {"atoms": "Si2–F1", "group": "F", "length_ang": 1.61, "bond_order": 0.63, "charge": -0.58, "hydrogen_bonds_accepted": 0, "angle_from_the_leaving_atom": 112}, {"atoms": "Si2–F3", "group": "F", "length_ang": 1.602, "bond_order": 0.64, "charge": -0.57, "hydrogen_bonds_accepted": 0, "angle_from_the_leaving_atom": 124}, {"atoms": "Si2–F4", "group": "F", "length_ang": 1.62, "bond_order": 0.61, "charge": -0.58, "hydrogen_bonds_accepted": 0, "angle_from_the_leaving_atom": 110}, {"atoms": "Si2–F7", "group": "F", "length_ang": 3.276, "bond_order": 0, "charge": -0.74, "hydrogen_bonds_accepted": 2, "angle_from_the_leaving_atom": 63}], "other_imaginary_modes_counted_as_real_per_cm": ["22i"]}, {"point": "intermediate 1", "what": "an adduct", "molecules": "Si₂H₂F₅⁻ + 3 H₂O", "free_energy_at_25_C_kJ_per_mol": {"ωB97M-V": -38.9, "PBE0-D3(BJ)": -29.2, "r²SCAN-D4": -36.1, "LC-ωPBE-D3(BJ)": -31.1, "CCSD(T)": -27.2, "ωB97M-V in C-PCM": -45.9}, "energy_without_thermal_terms_by_ωB97M-V_kJ_per_mol": -113.3, "centre": "Si2", "centre's_charge": 1.65, "centre's_neighbours": [{"atoms": "Si2–Si5", "group": "SiH₂(F), which leaves", "length_ang": 2.337, "bond_order": 0.87, "charge": 0.79}, {"atoms": "Si2–F1", "group": "F", "length_ang": 1.644, "bond_order": 0.59, "charge": -0.61, "hydrogen_bonds_accepted": 0, "angle_from_the_leaving_atom": 126}, {"atoms": "Si2–F3", "group": "F", "length_ang": 1.644, "bond_order": 0.59, "charge": -0.61, "hydrogen_bonds_accepted": 0, "angle_from_the_leaving_atom": 122}, {"atoms": "Si2–F4", "group": "F", "length_ang": 1.709, "bond_order": 0.5, "charge": -0.65, "hydrogen_bonds_accepted": 0, "angle_from_the_leaving_atom": 93}, {"atoms": "Si2–F7", "group": "F", "length_ang": 1.758, "bond_order": 0.45, "charge": -0.63, "hydrogen_bonds_accepted": 1, "angle_from_the_leaving_atom": 89}]}, {"point": "saddle 1", "what": "Between the two ends of its descents, Si2–O10 forms.", "unstable_mode_per_cm": "80i", "that_mode_mostly_changes": ["Si2–O10"], "free_energy_at_25_C_kJ_per_mol": {"ωB97M-V": -26.5, "PBE0-D3(BJ)": -13.8, "r²SCAN-D4": -23.1, "LC-ωPBE-D3(BJ)": -15.5, "CCSD(T)": -13.1, "ωB97M-V in C-PCM": -34.1}, "energy_without_thermal_terms_by_ωB97M-V_kJ_per_mol": -102.2, "centre": "Si2", "centre's_charge": 1.65, "centre's_neighbours": [{"atoms": "Si2–Si5", "group": "SiH₂(F), which leaves", "length_ang": 2.34, "bond_order": 0.85, "charge": 0.78}, {"atoms": "Si2–F1", "group": "F", "length_ang": 1.665, "bond_order": 0.56, "charge": -0.62, "hydrogen_bonds_accepted": 0, "angle_from_the_leaving_atom": 152}, {"atoms": "Si2–F3", "group": "F", "length_ang": 1.706, "bond_order": 0.49, "charge": -0.65, "hydrogen_bonds_accepted": 0, "angle_from_the_leaving_atom": 91}, {"atoms": "Si2–F4", "group": "F", "length_ang": 1.657, "bond_order": 0.55, "charge": -0.62, "hydrogen_bonds_accepted": 0, "angle_from_the_leaving_atom": 108}, {"atoms": "Si2–F7", "group": "F", "length_ang": 1.741, "bond_order": 0.46, "charge": -0.62, "hydrogen_bonds_accepted": 1, "angle_from_the_leaving_atom": 89}, {"atoms": "Si2–O10", "group": "OH₂", "length_ang": 2.433, "bond_order": 0.15, "charge": -0.75, "hydrogen_bonds_accepted": 0, "angle_from_the_leaving_atom": 70}]}, {"point": "intermediate 2", "what": "an adduct", "molecules": "Si₂H₄OF₅⁻ + 2 H₂O", "free_energy_at_25_C_kJ_per_mol": {"ωB97M-V": -30.5, "PBE0-D3(BJ)": -19.5, "r²SCAN-D4": -30.4, "LC-ωPBE-D3(BJ)": -22.2, "CCSD(T)": -15.0, "ωB97M-V in C-PCM": -34.1}, "energy_without_thermal_terms_by_ωB97M-V_kJ_per_mol": -110.6, "centre": "Si2", "centre's_charge": 1.67, "centre's_neighbours": [{"atoms": "Si2–Si5", "group": "SiH₂(F), which leaves", "length_ang": 2.375, "bond_order": 0.81, "charge": 0.71}, {"atoms": "Si2–F1", "group": "F", "length_ang": 1.715, "bond_order": 0.48, "charge": -0.65, "hydrogen_bonds_accepted": 0, "angle_from_the_leaving_atom": 87}, {"atoms": "Si2–F3", "group": "F", "length_ang": 1.692, "bond_order": 0.51, "charge": -0.64, "hydrogen_bonds_accepted": 0, "angle_from_the_leaving_atom": 94}, {"atoms": "Si2–F4", "group": "F", "length_ang": 1.689, "bond_order": 0.52, "charge": -0.64, "hydrogen_bonds_accepted": 0, "angle_from_the_leaving_atom": 172}, {"atoms": "Si2–F7", "group": "F", "length_ang": 1.734, "bond_order": 0.46, "charge": -0.62, "hydrogen_bonds_accepted": 1, "angle_from_the_leaving_atom": 94}, {"atoms": "Si2–O10", "group": "OH₂", "length_ang": 2.006, "bond_order": 0.34, "charge": -0.71, "hydrogen_bonds_accepted": 0, "angle_from_the_leaving_atom": 90}]}, {"point": "held point 2", "what": "No clearly lower saddle was found for this part, in which Si2–Si5 breaks. So B3LYP-D4 held that bond at a series of lengths, and relaxed each structure from its neighbour, starting from an arrangement that the learned potential had searched for. This is that scan's highest point.", "scan's_lengths_ang": [2.38, 2.49, 2.64, 2.79, 2.96, 3.12, 3.29, 3.47], "scan's_B3LYP-D4_energies_above_a_minimum_with_the_bond_whole_kJ_per_mol": [4.9, 7.6, 18.6, 34.7, 52.4, 67.0, 77.0, 82.4], "free_energy_at_25_C_kJ_per_mol": {"ωB97M-V": 37.8, "PBE0-D3(BJ)": 49.9, "r²SCAN-D4": 35.0, "LC-ωPBE-D3(BJ)": 63.4, "CCSD(T)": 54.5, "ωB97M-V in C-PCM": 32.3}, "energy_without_thermal_terms_by_ωB97M-V_kJ_per_mol": -39.1, "centre": "Si2", "centre's_charge": 2.03, "centre's_neighbours": [{"atoms": "Si2–Si5", "group": "SiH₂(F), which leaves", "length_ang": 3.47, "bond_order": 0.12, "charge": 0.24}, {"atoms": "Si2–F1", "group": "F", "length_ang": 1.652, "bond_order": 0.56, "charge": -0.61, "hydrogen_bonds_accepted": 0, "angle_from_the_leaving_atom": 72}, {"atoms": "Si2–F3", "group": "F", "length_ang": 1.649, "bond_order": 0.58, "charge": -0.61, "hydrogen_bonds_accepted": 0, "angle_from_the_leaving_atom": 79}, {"atoms": "Si2–F4", "group": "F", "length_ang": 1.651, "bond_order": 0.56, "charge": -0.62, "hydrogen_bonds_accepted": 0, "angle_from_the_leaving_atom": 89}, {"atoms": "Si2–F7", "group": "F", "length_ang": 1.623, "bond_order": 0.59, "charge": -0.6, "hydrogen_bonds_accepted": 0, "angle_from_the_leaving_atom": 171}, {"atoms": "Si2–O10", "group": "OH₂", "length_ang": 1.792, "bond_order": 0.5, "charge": -0.72, "hydrogen_bonds_accepted": 0, "angle_from_the_leaving_atom": 79}]}, {"point": "intermediate 3", "what": "an intermediate with the bond broken and a new group on the centre", "molecules": "SiH₂OF₄ + SiH₂F⁻ + 2 H₂O", "free_energy_at_25_C_kJ_per_mol": {"ωB97M-V": 10.9, "PBE0-D3(BJ)": 16.0, "r²SCAN-D4": 3.6, "LC-ωPBE-D3(BJ)": 31.9, "CCSD(T)": 24.2, "ωB97M-V in C-PCM": 4.4}, "energy_without_thermal_terms_by_ωB97M-V_kJ_per_mol": -51.7, "centre": "Si2", "centre's_charge": 2.08, "centre's_neighbours": [{"atoms": "Si2–Si5", "group": "SiH₂(F), which leaves", "length_ang": 6.07, "bond_order": 0, "charge": 0.27}, {"atoms": "Si2–F1", "group": "F", "length_ang": 1.63, "bond_order": 0.6, "charge": -0.6, "hydrogen_bonds_accepted": 0, "angle_from_the_leaving_atom": 115}, {"atoms": "Si2–F3", "group": "F", "length_ang": 1.675, "bond_order": 0.53, "charge": -0.64, "hydrogen_bonds_accepted": 0, "angle_from_the_leaving_atom": 84}, {"atoms": "Si2–F4", "group": "F", "length_ang": 1.63, "bond_order": 0.6, "charge": -0.6, "hydrogen_bonds_accepted": 0, "angle_from_the_leaving_atom": 128}, {"atoms": "Si2–F7", "group": "F", "length_ang": 1.676, "bond_order": 0.53, "charge": -0.64, "hydrogen_bonds_accepted": 0, "angle_from_the_leaving_atom": 93}, {"atoms": "Si2–O10", "group": "OH₂", "length_ang": 1.698, "bond_order": 0.6, "charge": -0.76, "hydrogen_bonds_accepted": 0, "angle_from_the_leaving_atom": 7}], "imaginary_modes_counted_as_real_per_cm": ["10i"]}, {"point": "saddle 2", "what": "Between the two ends of its descents, H15 moves from O9 to Si5 and H17 moves from O10 to O9.", "unstable_mode_per_cm": "744i", "that_mode_mostly_changes": ["O10–H17", "O9–H17"], "free_energy_at_25_C_kJ_per_mol": {"ωB97M-V": 20.8, "PBE0-D3(BJ)": 24.1, "r²SCAN-D4": 9.9, "LC-ωPBE-D3(BJ)": 39.8, "CCSD(T)": 35.3, "ωB97M-V in C-PCM": 13.6}, "energy_without_thermal_terms_by_ωB97M-V_kJ_per_mol": -37.9, "centre": "Si2", "centre's_charge": 2.07, "centre's_neighbours": [{"atoms": "Si2–Si5", "group": "SiH₂(F), which leaves", "length_ang": 5.37, "bond_order": 0, "charge": 0.36}, {"atoms": "Si2–F1", "group": "F", "length_ang": 1.633, "bond_order": 0.59, "charge": -0.6, "hydrogen_bonds_accepted": 0, "angle_from_the_leaving_atom": 102}, {"atoms": "Si2–F3", "group": "F", "length_ang": 1.633, "bond_order": 0.59, "charge": -0.6, "hydrogen_bonds_accepted": 0, "angle_from_the_leaving_atom": 49}, {"atoms": "Si2–F4", "group": "F", "length_ang": 1.635, "bond_order": 0.59, "charge": -0.6, "hydrogen_bonds_accepted": 0, "angle_from_the_leaving_atom": 113}, {"atoms": "Si2–F7", "group": "F", "length_ang": 1.677, "bond_order": 0.55, "charge": -0.63, "hydrogen_bonds_accepted": 0, "angle_from_the_leaving_atom": 139}, {"atoms": "Si2–O10", "group": "OH", "length_ang": 1.753, "bond_order": 0.55, "charge": -0.82, "hydrogen_bonds_accepted": 1, "angle_from_the_leaving_atom": 44}], "other_changing_bonds": [{"atoms": "Si5–H15", "length_ang": 2.047, "bond_order": 0.36}, {"atoms": "O9–H15", "length_ang": 1.093, "bond_order": 0.54}, {"atoms": "O9–H17", "length_ang": 1.182, "bond_order": 0.45}, {"atoms": "O10–H17", "length_ang": 1.236, "bond_order": 0.39}]}, {"point": "the products' complex", "molecules": "SiHOF₄⁻ + SiH₃F + 2 H₂O", "free_energy_at_25_C_kJ_per_mol": {"ωB97M-V": -158.6, "PBE0-D3(BJ)": -132.4, "r²SCAN-D4": -153.4, "LC-ωPBE-D3(BJ)": -139.5, "CCSD(T)": -153.8, "ωB97M-V in C-PCM": -163.5}, "energy_without_thermal_terms_by_ωB97M-V_kJ_per_mol": -225.7, "centre": "Si2", "centre's_charge": 2.04, "centre's_neighbours": [{"atoms": "Si2–Si5", "group": "SiH₃(F), which leaves", "length_ang": 3.921, "bond_order": 0, "charge": 1.09}, {"atoms": "Si2–F1", "group": "F", "length_ang": 1.65, "bond_order": 0.56, "charge": -0.59, "hydrogen_bonds_accepted": 0}, {"atoms": "Si2–F3", "group": "F", "length_ang": 1.687, "bond_order": 0.52, "charge": -0.65, "hydrogen_bonds_accepted": 0}, {"atoms": "Si2–F4", "group": "F", "length_ang": 1.72, "bond_order": 0.49, "charge": -0.62, "hydrogen_bonds_accepted": 1}, {"atoms": "Si2–F7", "group": "F", "length_ang": 1.64, "bond_order": 0.59, "charge": -0.61, "hydrogen_bonds_accepted": 0}, {"atoms": "Si2–O9", "group": "OH", "length_ang": 1.643, "bond_order": 0.76, "charge": -0.94, "hydrogen_bonds_accepted": 0}]}], "barrier": {"at_25_C_kJ_per_mol": {"ωB97M-V": 76.7, "PBE0-D3(BJ)": 79.2, "r²SCAN-D4": 71.1, "LC-ωPBE-D3(BJ)": 94.5, "CCSD(T)": 81.8, "ωB97M-V in C-PCM": 78.2}, "range_over_the_methods_kJ_per_mol": 23.4, "that_range_as_percent_of_ωB97M-V's_barrier": 31, "by_ωB97M-V_it_runs": "from intermediate 1 to held point 2", "its_parts_by_ωB97M-V_kJ_per_mol": {"energy_in_a_vacuum": 76.3, "the_continuum": -2.1, "zero_point_energy": -3.2, "thermal_enthalpy": -5.0, "minus_T_times_entropy": 10.7}, "the_same_rise_by_the_structures'_B3LYP-D4_kJ_per_mol": 92.7}, "rates": [{"celsius": 25, "barrier_by_ωB97M-V_kJ_per_mol": 76.7, "log10_of_the_rate_per_second_with_1_mol_per_L_of_etchant": {"ωB97M-V": -0.6, "PBE0-D3(BJ)": -1.1, "r²SCAN-D4": 0.3, "LC-ωPBE-D3(BJ)": -3.8, "CCSD(T)": -1.5, "ωB97M-V in C-PCM": -0.9}, "log10_of_the_dilute_rate_constant_from_the_separate_reactants_by_ωB97M-V_L_per_mol_s": 6.2}, {"celsius": 80, "barrier_by_ωB97M-V_kJ_per_mol": 78.4, "log10_of_the_rate_per_second_with_1_mol_per_L_of_etchant": {"ωB97M-V": 1.3, "PBE0-D3(BJ)": 0.9, "r²SCAN-D4": 2.1, "LC-ωPBE-D3(BJ)": -1.4, "CCSD(T)": 0.5, "ωB97M-V in C-PCM": 1.0}}], "no_reactants'_complex": "By ωB97M-V at 25 °C, the lowest that was found lies above both the separate reactants and a saddle or held point that leads on from it, so it's left out, and the path starts from the separate reactants.", "another_path": {"mechanism": "associative: the centre takes a new group, and the bond breaks afterwards", "points": ["held point 1", "intermediate 1", "saddle 1", "intermediate 2", {"point": "saddle 3", "what": "Between the two ends of its descents, Si2–Si5 breaks, H13 moves from O10 to O8 and H16 moves from O8 to Si5.", "unstable_mode_per_cm": "67i", "that_mode_mostly_changes": ["Si2–Si5"], "free_energy_at_25_C_kJ_per_mol": {"ωB97M-V": 39.4, "PBE0-D3(BJ)": 51.6, "r²SCAN-D4": 36.5, "LC-ωPBE-D3(BJ)": 65.2, "CCSD(T)": 56.0, "ωB97M-V in C-PCM": 33.7}, "energy_without_thermal_terms_by_ωB97M-V_kJ_per_mol": -38.9, "centre": "Si2", "centre's_charge": 2.03, "centre's_neighbours": [{"atoms": "Si2–Si5", "group": "SiH₂(F), which leaves", "length_ang": 3.46, "bond_order": 0.12, "charge": 0.24}, {"atoms": "Si2–F1", "group": "F", "length_ang": 1.623, "bond_order": 0.59, "charge": -0.6, "hydrogen_bonds_accepted": 0, "angle_from_the_leaving_atom": 171}, {"atoms": "Si2–F3", "group": "F", "length_ang": 1.65, "bond_order": 0.56, "charge": -0.62, "hydrogen_bonds_accepted": 0, "angle_from_the_leaving_atom": 89}, {"atoms": "Si2–F4", "group": "F", "length_ang": 1.649, "bond_order": 0.58, "charge": -0.61, "hydrogen_bonds_accepted": 0, "angle_from_the_leaving_atom": 79}, {"atoms": "Si2–F7", "group": "F", "length_ang": 1.652, "bond_order": 0.56, "charge": -0.61, "hydrogen_bonds_accepted": 0, "angle_from_the_leaving_atom": 72}, {"atoms": "Si2–O10", "group": "OH₂", "length_ang": 1.794, "bond_order": 0.5, "charge": -0.72, "hydrogen_bonds_accepted": 0, "angle_from_the_leaving_atom": 80}]}, "the products' complex"], "barrier_at_25_C_kJ_per_mol": {"ωB97M-V": 78.3, "PBE0-D3(BJ)": 80.8, "r²SCAN-D4": 72.6, "LC-ωPBE-D3(BJ)": 96.3, "CCSD(T)": 83.2, "ωB97M-V in C-PCM": 79.6}}, "net_reaction": {"about": "That bond's reaction with the neutral reagent, between separate molecules in the continuum with no explicit water, each at 1 mol/L but for water, which is pure. Against eight measured equilibria, ωB97M-V's net reactions are 28 kJ/mol (109%) too favourable for the four in which HF replaces a borate's OH, and 6 (47%) off on average for the rest. Against the NBS tables (Wagman et al., J. Phys. Chem. Ref. Data 11, Suppl. 2, 1982), ωB97M-V in SMD hydrates a lone HF 14 kJ/mol (43%) too weakly, and a water 4 kJ/mol (16%) too strongly, which by itself makes the side with HF too high.", "smiles": "F + F[SiH2][Si](F)(F)F >> F[SiH3] + F[Si](F)(F)F", "free_energy_at_25_C_kJ_per_mol": {"ωB97M-V": -148.4, "PBE0-D3(BJ)": -129.9, "r²SCAN-D4": -148.9, "LC-ωPBE-D3(BJ)": -132.6, "CCSD(T)": -150.8, "ωB97M-V in C-PCM": -150.5}, "energy_without_thermal_terms_by_ωB97M-V_kJ_per_mol": -142.3}, "other_saddles_or_held_points": {"about": "These are the structures' own B3LYP-D4 energies, with no thermal terms, above the separate reactants. None is on the paths above.", "list": [{"between": ["the products' complex", "an intermediate with the bond broken and a new group on the centre"], "is_a_saddle": true, "energy_kJ_per_mol": -35.5, "changing_bonds_ang": ["Si–H 2.17", "O–H 1.15", "O–H 1.28", "O–H 1.05"]}, {"between": ["intermediate 2", "an intermediate with the bond broken and a new group on the centre"], "is_a_saddle": true, "energy_kJ_per_mol": -9.9, "changing_bonds_ang": ["Si–Si 3.60", "O–H 1.48", "O–H 1.04"]}]}, "starts_in_the_search": 7752, "doubts": ["Some of these results are doubtful; see the notes after them."], "series": ["SiF₃ bound to a substituted Si, in which what changes is the group that leaves", "SiF₃–SiH₂F with each etchant"], "structures_ang": {"the separate cluster": ["F 0.903 0.732 1.938", "Si 1.133 0.135 0.444", "Si -1.011 -0.146 -0.468", "F -1.952 -1.078 0.429", "F -0.972 -0.822 -1.917", "F -1.810 1.228 -0.644", "H 1.898 1.122 -0.343", "H 1.810 -1.171 0.560"], "held point 1": ["F 0.470 2.933 0.012", "Si 0.683 1.351 -0.200", "F 0.000 1.031 -1.614", "F 2.258 1.253 -0.566", "Si 0.258 0.164 1.746", "F 1.649 -0.602 2.154", "F 0.210 -1.874 -0.529", "O 2.706 -1.854 -1.119", "O -1.874 1.235 0.525", "O -2.214 -1.125 -0.754", "H 0.050 1.173 2.811", "H -0.800 -0.849 1.746", "H 2.983 -0.932 -1.020", "H 1.729 -1.852 -0.890", "H -2.155 0.447 -0.013", "H -2.280 2.013 0.115", "H -1.255 -1.444 -0.706", "H -2.419 -1.067 -1.698"], "intermediate 1": ["F -1.065 -0.319 -1.774", "Si -1.769 -0.358 -0.289", "F -3.382 -0.043 -0.361", "F -2.070 -2.031 -0.471", "Si -0.658 -0.645 1.746", "F -1.732 0.042 2.840", "F -1.483 1.371 -0.161", "O 2.400 0.204 -1.128", "O 0.922 2.476 -0.756", "O 1.050 -1.684 0.280", "H 0.545 0.183 1.985", "H -0.549 -2.012 2.300", "H 2.407 0.039 -2.083", "H 1.889 1.045 -1.018", "H 0.037 2.129 -0.507", "H 1.226 2.970 0.021", "H 0.699 -2.342 -0.338", "H 1.533 -1.024 -0.284"], "saddle 1": ["F 1.968 0.373 0.229", "Si 1.152 -0.399 -1.000", "F 1.783 0.749 -2.093", "F 2.259 -1.572 -1.379", "Si -0.731 -0.715 -2.351", "F -0.558 -2.027 -3.359", "F 0.388 -1.370 0.227", "O 0.352 -0.812 2.869", "O -1.127 1.381 2.150", "O -0.509 1.304 -0.490", "H -1.986 -1.020 -1.613", "H -1.018 0.402 -3.292", "H -0.609 0.621 2.517", "H -0.152 -1.509 3.316", "H -0.764 2.168 2.584", "H 0.427 -1.108 1.935", "H -0.731 1.363 0.478", "H -0.146 2.171 -0.729"], "intermediate 2": ["F 0.889 1.643 2.306", "Si -0.269 1.314 1.085", "F -1.582 1.545 2.128", "F -0.236 2.939 0.629", "Si -0.007 -0.979 1.648", "F -1.087 -2.003 0.910", "F -1.319 0.990 -0.256", "O 1.313 -0.854 -1.860", "O -1.373 -0.817 -2.267", "O 1.276 1.164 -0.186", "H 1.319 -1.594 1.336", "H -0.235 -1.238 3.102", "H -1.466 -0.189 -1.518", "H -1.863 -1.608 -1.997", "H 1.300 0.383 -0.827", "H 1.603 -1.678 -1.440", "H 1.385 1.967 -0.722", "H 0.353 -0.985 -2.070"], "held point 2": ["F 1.114 0.906 1.574", "Si 1.329 1.392 0.010", "F 2.863 0.788 0.033", "F 1.345 1.365 -1.641", "Si 0.671 -2.015 0.022", "F -0.407 -2.026 1.390", "F 1.584 2.975 0.259", "O -1.241 -0.147 -2.022", "O -1.799 0.286 1.753", "O -0.457 1.401 -0.129", "H 1.974 -2.239 0.777", "H 0.479 -3.474 -0.390", "H -2.727 0.172 1.494", "H -1.405 -0.614 1.714", "H -0.827 0.948 -0.965", "H -0.584 -0.787 -1.624", "H -1.005 1.029 0.659", "H -0.905 0.040 -2.913"], "intermediate 3": ["F -2.125 -2.947 -1.211", "Si -1.385 -2.468 0.159", "F 0.020 -3.259 -0.292", "F -1.537 -3.438 1.460", "Si 1.980 2.556 -0.377", "F 0.394 3.060 0.139", "F -2.746 -1.606 0.621", "O 1.874 -0.693 -0.301", "O -1.457 1.240 0.856", "O -0.495 -1.022 0.218", "H 2.784 3.505 0.505", "H 2.053 3.410 -1.640", "H 0.571 -0.916 -0.032", "H 2.088 -1.019 -1.192", "H -0.815 1.938 0.589", "H 1.995 0.330 -0.347", "H -2.275 1.442 0.375", "H -0.924 -0.114 0.469"], "saddle 2": ["F 0.027 2.985 1.543", "Si 1.209 1.899 1.237", "F 1.565 1.564 -0.321", "F 2.070 1.106 2.379", "Si -1.159 -1.372 -2.303", "F 0.031 -2.396 -1.582", "F 2.338 3.139 1.257", "O 0.924 -1.841 0.944", "O -1.944 0.765 -0.147", "O -0.011 0.642 1.300", "H -2.057 -2.452 -2.884", "H -0.409 -1.020 -3.577", "H 1.894 -1.846 0.940", "H -2.731 0.446 0.328", "H -1.740 0.029 -0.929", "H 0.664 -2.080 0.029", "H -1.016 0.718 0.584", "H 0.343 -0.287 1.201"], "the products' complex": ["F 1.051 1.889 -0.416", "Si -0.331 2.004 0.479", "F 0.417 3.169 1.443", "F -1.058 0.900 -0.622", "Si 2.367 -0.457 -0.949", "F 3.177 -1.851 -1.259", "F -1.432 3.121 0.003", "O -1.612 -1.513 1.633", "O -0.581 1.032 1.779", "O -1.470 -1.745 -1.115", "H 1.522 -0.230 -2.135", "H 3.413 0.568 -0.771", "H -1.604 -1.739 0.673", "H -2.544 -1.563 1.895", "H -0.998 0.147 1.640", "H 1.596 -0.725 0.279", "H -0.692 -2.209 -1.458", "H -1.220 -0.798 -1.098"], "saddle 3": ["F -1.498 -2.886 1.083", "Si -0.432 -1.666 0.976", "F 0.807 -2.446 0.215", "F 0.369 -1.790 2.413", "Si 1.460 1.229 0.923", "F 0.149 2.337 0.633", "F -1.355 -0.444 1.593", "O 1.278 -0.529 -1.966", "O -1.952 1.288 -0.744", "O -0.874 -1.043 -0.647", "H 1.440 1.271 2.445", "H 2.601 2.231 0.756", "H -0.095 -0.952 -1.299", "H 1.154 0.172 -2.627", "H -1.248 1.798 -0.283", "H 1.545 -0.051 -1.131", "H -1.968 1.630 -1.651", "H -1.380 -0.150 -0.690"]}, "notes_on_the_results": {"doubts": ["The highest point of the climb is held point 2, and no saddle, so the barrier is only a rough one."]}, "run_times": ["search by a learned potential (OrbMol-v2) plus a model of solvation, 4 runs (10 to 18 atoms): 97 to 940 s each on 16 vCPUs (AMD EPYC, Intel Xeon).", "convergence of saddles, with the descents to their ends, by B3LYP-D4 in C-PCM water, in PySCF, 7 runs (18 atoms): 275 to 862 s each on 8 vCPUs (AMD EPYC, Intel Xeon).", "relaxation of the lowest candidates by B3LYP-D4 in C-PCM water, in PySCF, 5 runs (18 atoms): 224 to 604 s each on 8 vCPUs (AMD EPYC, Intel Xeon).", "vibrations by B3LYP-D4 in C-PCM water, in PySCF, 11 runs (18 atoms): 209 to 476 s each on 16 vCPUs (AMD EPYC, Intel Xeon).", "def2-TZVPD single points in PySCF, in four functionals in SMD water, and in ωB97M-V also in C-PCM and a vacuum, 18 runs (2 to 18 atoms): 11 to 470 s each on 4 vCPUs (AMD EPYC, Intel Xeon).", "relaxed scan of a bond by B3LYP-D4 in C-PCM water, in PySCF (18 atoms): 361 s on 8 vCPUs (AMD EPYC).", "search by a learned potential (OrbMol-v2) plus a model of solvation, 4 runs (2 to 8 atoms): 11 to 53 s each on 4 vCPUs (AMD EPYC, Intel Xeon).", "relaxation of the lowest candidates by B3LYP-D4 in C-PCM water, in PySCF, 5 runs (2 to 10 atoms): 12 to 149 s each on 4 vCPUs (AMD EPYC, Intel Xeon).", "vibrations by B3LYP-D4 in C-PCM water, in PySCF, 5 runs (2 to 10 atoms): 7 to 97 s each on 4 vCPUs (AMD EPYC, Intel Xeon)."]}